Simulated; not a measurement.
{"formula": "Fr4Ag3F10", "space_group": "I4/mmm", "property": "band gap", "method": {"name": "HSE06, without phonons or spin–orbit coupling", "program": "dft", "known_error": "In our tests HSE06 left no gap in two magnets that are measured to have one of about 1 eV or more."}, "notes": ["The calculation keeps the crystal's symmetry, so it could miss a gap that needs orbitals or charges to order, or atoms to pair.", "The remaining notes are on the crystal's structure and ground state.", "Rough estimates, from structures that learned potentials relaxed, put some other structures of this formula higher, and DFT didn't calculate them.", "Nearly all the compounds of Fr from which the hull is built are copies of like elements' compounds, so a missing competing phase is likelier than usual.", "Without a U, r²SCAN can turn an insulating oxide or halide with moments into a metal.", "r²SCAN can give a metal moments that are too large, or that the real one lacks, and can choose the wrong order."], "caution": "The crystal's structure or ground state is in some doubt; see the notes after the results.", "values": {"band_gap_eV": 0.0, "sizes_of_the_largest_moments_within_atomic_spheres_μB": {"Ag": 0.65, "F": 0.13}}, "structure": {"cell": {"a": 4.507, "c": 32.547}, "sites": [["Fr", "4e", 0, 0, 0.298], ["Fr", "4e", 0, 0, 0.4325], ["Ag", "2a", 0, 0, 0], ["Ag", "4e", 0, 0, 0.1355], ["F", "4c", 0, 0.5, 0], ["F", "4e", 0, 0, 0.0699], ["F", "4e", 0, 0, 0.201], ["F", "8g", 0, 0.5, 0.1367]], "relaxed_in": "r²SCAN", "starting_structure": "a guess, made by putting other elements into another crystal's structure, with its cell estimated from like compounds, by learned potentials and a fit to DFT's volumes"}, "ground_state": {"method": "r²SCAN", "program": "dft", "energy_above_hull_meV_per_atom": 17, "band_gap_eV": 0.0, "band_gap_with_spin_orbit_eV": 0.0, "magnetic_order": "ferromagnetic", "kind_of_order_is_decided_in_this_method": false}, "notes_on_the_results": {"notes": ["Neither spin has a gap at the Fermi level in HSE06.", "The remaining notes are on the crystal's structure and ground state.", "The magnetic order is undecided, since the lowest states are too close to rank with confidence."]}, "run_times": {"this_property": ["HSE06 single point with band energies, 2 runs (17 atoms, 25 k-points, bands at 2 k-points, spin-polarised): 33 s each on 32 vCPUs (Intel Xeon).", "PBEsol+U single point, 2 runs (17 atoms, 25 k-points, spin-polarised): 32 s to 2.5 min each on 4 vCPUs (Intel Xeon).", "PBEsol+U search for the lowest filling of the orbitals (17 atoms, 25 k-points, spin-polarised, light settings): 2.7 min on 4 vCPUs (Intel Xeon).", "Together these used 58 vCPU-minutes."]}}